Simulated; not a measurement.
{"formula": "Cs3NaCd2F9", "space_group": "P-3m1", "property": "relaxed structure and formation energy", "method": {"name": "r²SCAN", "program": "dft", "known_error": "On oxides and halides in our tests, it missed measured formation enthalpies by 0.07 eV per atom and volumes by 1% on average. Its competing phases and elements may have used any of our builds. Put on one zero, their energies agreed within 0.13 meV per atom in nine of ten, but about one magnetic run in fifty ended in another state."}, "notes": ["A learned potential took the relaxation's first steps, and DFT finished it. No distortion of lower symmetry was looked for, except any that an order of spins or orbitals brings, so the crystal may be unstable against one.", "The hull is built from a list of measured and predicted phases of these elements, in the same method. Most of those were relaxed by a learned potential and then loosely by DFT, which in a few left the potential's cell as it was.", "The states at the Fermi level are averaged over about 0.1 eV.", "A label such as Cs1 counts that element's sites, in the structure's order.", "The formation energy is relative to bcc Cs, bcc Na, hcp Cd and F₂ molecules.", "Our list of phases has no other structure of this formula, so none was compared.", "Without a U, r²SCAN can turn an insulating oxide or halide with moments into a metal.", "r²SCAN can give a metal moments that are too large, or that the real one lacks, and can choose the wrong order."], "caution": "Some of these results are doubtful; see the notes after them.", "structure": {"cell": {"a": 6.296, "c": 7.741}, "sites": [["Cs", "1a", 0, 0, 0], ["Cs", "2d", "1/3", "2/3", 0.3452], ["Na", "1b", 0, 0, 0.5], ["Cd", "2d", "1/3", "2/3", 0.835], ["F", "3e", 0.5, 0, 0], ["F", "6i", 0.1704, 0.8296, 0.6778]], "relaxed_in": "r²SCAN", "before_relaxation": {"source": "a calculated one from the Alexandria database", "space_group": "P-3m1", "cell": {"a": 6.418, "c": 7.898}, "sites": [["Cs", "1a", 0, 0, 0], ["Cs", "2d", "1/3", "2/3", 0.3456], ["Na", "1b", 0, 0, 0.5], ["Cd", "2d", "1/3", "2/3", 0.8346], ["F", "3e", 0.5, 0, 0], ["F", "6i", 0.1708, 0.8292, 0.678]]}}, "values": {"formation_energy_eV_per_atom": -2.625, "energy_above_hull_meV_per_atom": 2, "cohesive_energy_eV_per_atom": 3.5, "band_gap_eV": 0.0, "states_at_fermi_level_per_eV_per_atom": 0.23, "unenhanced_sommerfeld_coefficient_mJ_per_K2_per_mol_of_atoms": 0.54, "density_g_per_cm3": 5.11, "volume_Å3_per_atom": 17.71, "magnetic_order": "ferromagnetic", "kind_of_order_is_decided_in_this_method": false, "net_moment_μB_per_formula_unit": 1.0, "dimensions_of_bonding": 3, "is_polar": false, "nearest_neighbours_Å": {"Cd–F": 2.15, "Na–F": 2.31, "Cs–F": 3.11}, "neighbours": {"Cs1": "12 F (6 at 3.11 and 6 at 3.15 Å) [CsF₁₂ cuboctahedron]", "Cs2": "12 F (3 at 3.13, 6 at 3.15 and 3 at 3.23 Å) [CsF₁₂ cuboctahedron]", "Na": "6 F at 2.31 Å [NaF₆ octahedron]", "Cd": "6 F (3 at 2.15 and 3 at 2.22 Å) [CdF₆ octahedron]", "F1": "2 Cd at 2.22 Å (180° apart) and 4 Cs (2 at 3.15 and 2 at 3.23 Å)", "F2": "1 Cd at 2.15 Å, 1 Na at 2.31 Å and 4 Cs (1 at 3.11, 1 at 3.13 and 2 at 3.15 Å)"}, "shortest_distances_of_other_pairs_Å": {"Cs–Cd": 3.79, "Cs–Na": 3.83}, "lowest_mixture_of_other_formulas": [{"formula": "Cs4NaCd3F12", "space_group": "Im-3m", "share_of_atoms": 0.889, "formation_energy_eV_per_atom": -2.655, "structure_is_from": "Alexandria"}, {"formula": "CsF2", "space_group": "I4/mmm", "share_of_atoms": 0.067, "formation_energy_eV_per_atom": -2.049, "structure_is_from": "Alexandria"}, {"formula": "NaF", "space_group": "Fm-3m", "share_of_atoms": 0.044, "formation_energy_eV_per_atom": -2.951, "structure_is_from": "the Materials Project"}], "energy_above_that_mixture_meV_per_atom": 2}, "notes_on_the_results": {"notes": ["Through its 6 F, Na shares corners with 6 Cd. Through its 6 F, Cd shares corners with 3 Na and 3 Cd (Cd–F–Cd 180°). That count leaves out Cs.", "The relaxed crystal is itself among the listed phases, one from Alexandria.", "The magnetic order is undecided, since a rougher run with opposed spins, which are slight within the atomic spheres, ended near or below parallel spins and wasn't followed up.", "Its Fermi level lies about 0.2 eV below a gap of about 5.2 eV, with 1 hole between them for every 15 atoms."]}, "run_times": {"relaxation_and_ground_state": ["The learned potential PET-MAD, first guess at the structure, which DFT may not use (15 atoms): 9 s on 4 vCPUs (Intel Xeon).", "r²SCAN single point, 6 runs (15 atoms): from 11 s (135 k-points, light settings) to 58 s (135 k-points, spin-polarised, light settings) on 4 vCPUs (Intel Xeon), summing to 2.5 min.", "r²SCAN single point, 6 runs: from 8 s to 22 s (both of those: 30 atoms, 72 k-points, spin-polarised, light settings) on 16 vCPUs, summing to 81 s.", "r²SCAN relaxation (15 atoms, 144 k-points, spin-polarised, 5 steps): 11 s on 16 vCPUs (AMD EPYC).", "r²SCAN single point with band energies, 2 runs (15 atoms, 448 k-points, spin-polarised): 14 s (bands at 18 k-points) and 39 s (bands at 117 k-points) on 16 vCPUs (Intel Xeon).", "Together these used 49 vCPU-minutes."]}}